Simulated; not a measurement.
{"formula": "Ag3O2(CO3)2", "space_group": "P2_1/c", "property": "relaxed structure and formation energy", "method": {"name": "r²SCAN", "program": "dft", "known_error": "On oxides and halides in our tests, it missed measured formation enthalpies by 0.07 eV per atom and volumes by 1% on average. Its competing phases and elements may have used any of our builds. Put on one zero, their energies agreed within 0.13 meV per atom in nine of ten, but about one magnetic run in fifty ended in another state."}, "notes": ["A learned potential took the relaxation's first steps, and DFT finished it. No distortion of lower symmetry was looked for, except any that an order of spins or orbitals brings, so the crystal may be unstable against one.", "The hull is built from a list of measured and predicted phases of these elements, in the same method. Most of those were relaxed by a learned potential and then loosely by DFT, which in a few left the potential's cell as it was.", "In our tests the cohesive energies of 22 transition metals missed by 0.4 eV per atom on average, and a compound carries its elements' errors in proportion.", "A label such as Ag1 counts that element's sites, in the structure's order.", "The formation energy is relative to fcc Ag, graphite and O₂ molecules.", "Our list of phases has no other structure of this formula, so none was compared.", "Its gap is called direct or indirect in the zone of the magnetic cell, which is twice as large as the crystal's primitive cell and folds its bands.", "r²SCAN can choose the wrong magnetic order, or give one to a crystal that really has none."], "caution": "Some of these results are doubtful; see the notes after them.", "structure": {"cell": {"a": 5.149, "b": 5.999, "c": 11.204, "beta": 91.95}, "sites": [["Ag", "2a", 0, 0, 0], ["Ag", "4e", 0.2441, 0.0081, 0.5908], ["C", "4e", 0.3274, 0.6842, 0.3202], ["O", "4e", 0.0711, 0.1845, 0.4553], ["O", "4e", 0.1099, 0.5799, 0.3321], ["O", "4e", 0.4155, 0.7062, 0.2161], ["O", "4e", 0.4494, 0.7378, 0.9124]], "relaxed_in": "r²SCAN", "before_relaxation": {"source": "a guess, made by putting other elements into another crystal's structure, and relaxing or resizing it with learned potentials", "space_group": "P2_1/c", "cell": {"a": 5.293, "b": 6.032, "c": 11.113, "beta": 94.9}, "sites": [["Ag", "2a", 0, 0, 0], ["Ag", "4e", 0.245, 0.0087, 0.5892], ["C", "4e", 0.325, 0.6875, 0.3218], ["O", "4e", 0.0665, 0.1834, 0.4528], ["O", "4e", 0.1156, 0.5853, 0.3321], ["O", "4e", 0.414, 0.6993, 0.2189], ["O", "4e", 0.4453, 0.7236, 0.9147]]}}, "values": {"formation_energy_eV_per_atom": -0.697, "energy_above_hull_meV_per_atom": 55, "cohesive_energy_eV_per_atom": 4.28, "band_gap_eV": 0.18, "gap_is_direct": false, "least_direct_gap_eV": 0.44, "density_g_per_cm3": 4.57, "volume_Å3_per_atom": 13.3, "magnetic_order": "antiferromagnetic", "kind_of_order_is_decided_in_this_method": true, "net_moment_μB_per_formula_unit": 0.0, "dimensions_of_bonding": 3, "is_polar": false, "nearest_neighbours_Å": {"C–O": 1.27, "Ag–O": 2.0}, "neighbours": {"Ag1": "4 O (2 at 2.00 and 2 at 2.04 Å) [AgO₄ square, angles 86 to 94°]", "Ag2": "6 O (4 at 2.03 to 2.10 and 2 at 2.73 to 2.86 Å) [2 more O at 3.21 to 3.23 Å]", "C": "3 O (1 at 1.27, 1 at 1.28 and 1 at 1.29 Å)", "O1": "3 Ag (1 at 2.00, 1 at 2.03 and 1 at 2.04 Å)", "O2 and O4": "1 C at 1.28 to 1.29 Å and 2 Ag (1 at 2.04 to 2.10 and 1 at 2.73 to 2.86 Å)", "O3": "1 C at 1.27 Å and 1 Ag at 2.08 Å (C–O–Ag 113°)"}, "shortest_distances_of_other_pairs_Å": {"Ag–C": 2.84, "Ag–Ag": 3.18}, "lowest_mixture_of_other_formulas": [{"formula": "Ag2CO3", "space_group": "P2_1/m", "share_of_atoms": 0.692, "formation_energy_eV_per_atom": -0.85, "structure_is_from": "the Materials Project"}, {"formula": "O2", "space_group": "C2/m", "share_of_atoms": 0.192, "formation_energy_eV_per_atom": -0.028, "structure_is_from": "the Materials Project"}, {"formula": "CO2", "space_group": "Pa-3", "share_of_atoms": 0.115, "formation_energy_eV_per_atom": -1.365, "structure_is_from": "the Materials Project"}], "energy_above_that_mixture_meV_per_atom": 55}, "notes_on_the_results": {"notes": ["Through its 4 O, Ag1 shares corners with 6 Ag (Ag–O–Ag 113 to 156°) and 2 C. Through its 6 O, Ag2 shares edges with 2 Ag and 1 C, and corners with 3 Ag (Ag–O–Ag 113 to 156°) and 2 C. Through its 3 O, C shares an edge with 1 Ag, and corners with 3 Ag.", "The relaxed crystal is itself among the listed phases, one built by analogy with a form of Cu₃C₂O₈.", "In r²SCAN, a gap as narrow as this crystal's is often half the real one, or less."]}, "run_times": {"relaxation_and_ground_state": ["The learned potential PET-MAD, first guess at the structure, which DFT may not use (26 atoms): 14 s on 4 vCPUs (AMD EPYC).", "r²SCAN single point (26 atoms, 24 k-points, spin-polarised): 27 s on 4 vCPUs (AMD EPYC).", "r²SCAN single point, 17 runs: from 8 s (26 atoms, 80 k-points, light settings) to 71 s (52 atoms, 144 k-points, spin-polarised) on 16 vCPUs (AMD EPYC), summing to 7.0 min.", "r²SCAN relaxation (26 atoms, 120 k-points, spin-polarised, 8 steps): 56 s on 16 vCPUs (AMD EPYC).", "r²SCAN single point with band energies, 3 runs (52 atoms, 144 k-points, spin-polarised): from 1.7 min (bands at 15 k-points) to 2.5 min (bands at 86 k-points) on 16 vCPUs (AMD EPYC), summing to 6.3 min.", "Together these used 3.8 vCPU-hours."]}}